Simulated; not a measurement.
{"property": "binding of a point defect to a dislocation", "host": "GaN", "host_structure": "wurtzite", "dislocation": "threading edge (a-type) dislocation", "burgers_vector": "1/3⟨11-20⟩, 3.18 Å long", "line": "[0001]", "glide_plane": "{1-100}", "form": "5/7 ring (rings as seen along the line)", "defect": "Si in place of Ga", "series": ["Substitutes for Ga, and its vacancy, at the threading edge (a-type) dislocation (5/7 ring) in GaN, by defect", "Si in place of Ga at the dislocations of GaN, by dislocation"], "definition": "The defect's energy in the perfect crystal less that at its best place found at the core, each over the same cell without it, so that a positive value means attraction. The defect is defined by the atoms added and removed, and may take any shape. The main value has the Fermi level 51% of the way up each method's own gap, which is about as near to the middle as the clean cores stay neutral in HSE06, and on each side the charge that HSE06 makes stable there, among those found. The cores' own bands keep their filling.", "cell": "A periodic cell of 680 atoms, 10.4 Å long along the line, has two straight dislocations of opposite sign. Each lies 17 Å from the nearest other, and the cell was strained to cancel its mean stress, except along the line. One dislocation takes the defect.", "method": "Plane-wave PAW DFT in our DFT code, at 0 K, with no vibrations or spin–orbit coupling. Every run has a cutoff of 330 eV (the middle of its fade, and below the program's default for many elements) and Gaussian smearing of 0.01 eV. r²SCAN relaxed the structures, at its own lattice. The values in HSE06 and a dielectric-dependent r²SCAN hybrid (18.4% exact exchange, which is 1/ε∞ in r²SCAN) are single points on those. Each supercell's energy follows our DFT code's search for lower electronic states, magnetic ones included. The reference is a perfect supercell of 672 atoms with the same length along the line. Forces are under 0.02 eV/Å, at the k-point (¼, ¼, ¼). Charged cells have Kumagai and Oba's correction, with r²SCAN's static permittivity (a mean of 9.9), and the two cells are aligned by the potential at the atoms farthest from the cores. A charge counts only where our own test finds its carriers bound to the defect, and not spread through the cell or along a core. A carrier that only a hybrid's own relaxation would trap is missed.", "search": "At the core the learned potential PET-MAD made 62 relaxations, from unlike sites and from random leaps. At each charge of the main search another learned potential relaxed 41 starts. DFT relaxed 22 structures: the lowest of those and some sites picked for their strain or bonding, and at other charges its own lowest and some with a bond opened. The perfect crystal was searched likewise, with 3 in DFT.", "known_errors": "This kind of calculation missed its small check against measurements. In Si, r²SCAN binds neutral O 44% and neutral B 90% more strongly than measured, and neutral Au 53% more weakly, though measurements average over sites. A weaker check of sites, mostly against images of nitride alloys, passed with 9 of 10: in eight cases in GaN, AlN and diamond (four from one experiment) r²SCAN puts the solute on the observed side of the core, as its size alone would, and in GaN it picks the dislocation that gathers more Al, but not the one that gathers more Mg. Binding energies in other hosts, and the charge levels, are unchecked. In 15 repeats, a cell with 1.8 times the atoms changed r²SCAN's binding by 0.025 eV (3%) on average, and by up to 0.08 eV (20%) for a charged dopant in GaAs. In 5, a longer line changed it by 0.016 eV (1%) on average. In 29 random cases, two searches from different seeds, one twice as wide and neither with exchanges of atoms, gave main values within 0.05 eV in 25. For a vacancy and an interstitial in SiC they differed by 0.6 and 0.7 eV (19 and 66%). In 6 cases the energy at some charge differed by over 0.1 eV, so the other charges and the levels are less sure. On 67 bindings in 14 semiconductors, r²SCAN in VASP differed by 0.024 eV (2%) on average, and at most by 0.18 eV (43%), for Cu in InP. That leaves out five in which VASP ended in another spin state, and those in which it gave no value. In 58 tests of r²SCAN, PBEsol and RPBE on small cells, these settings gave forces within 0.5% of those at 600 eV with the default cores.", "charge": {"at_the_core": 1, "in_the_perfect_crystal": 1}, "binding_energy_eV": {"r²SCAN": 0.91, "HSE06": 0.83, "dielectric-dependent r²SCAN hybrid": 1.0}, "agreement": "All find attraction. They span 0.17 eV, or 19% of their mean size.", "by_charge": {"+1": {"r²SCAN at the core": "4 N at 1.68–1.75 Å, 0.0 μB", "r²SCAN in the perfect crystal": "4 N at 1.78–1.79 Å, 0.0 μB", "binding_eV": {"r²SCAN": 0.91, "HSE06": 0.83}}, "0": {"r²SCAN at the core": "4 N at 1.66–1.76 Å, 1.0 μB", "r²SCAN in the perfect crystal": "leaves electrons in a band"}, "−1": {"r²SCAN at the core": "4 N at 1.65–1.77 Å, 0.0 μB", "r²SCAN in the perfect crystal": "leaves electrons in a band"}, "−3": {"r²SCAN at the core": "leaves electrons in a band", "r²SCAN in the perfect crystal": "not calculated"}}, "charge_levels": {"about": "Transitions between the charges that count, in eV above the perfect crystal's valence edge, so with no shallow, hydrogen-like ones. HSE06 has only the charges that r²SCAN makes stable in or near its gap, at the core or in the crystal. The core's are given only within the window in which the clean core stays neutral, as judged by the clean array's bands and by opening a bond to trap two carriers, with like trials of one.", "r²SCAN": {"crystal's_gap": 2.37, "in_the_perfect_crystal": "none found", "window": [1.14, 1.99], "at_the_core": {"+1/0": 1.19, "0/−1": 1.87}, "binding_eV_with_the_Fermi_level_at_the_window's_ends": [0.91, 1.82]}, "HSE06": {"crystal's_gap": 3.21, "in_the_perfect_crystal": "none found", "window": [1.6, 2.8], "at_the_core": {"+1/0": 1.83, "0/−1": 2.38}, "binding_eV_with_the_Fermi_level_at_the_window's_ends": [0.83, 2.22]}}, "by_place": {"about": "r²SCAN's binding at each unlike place that it relaxed, with the charge +1 there and in the perfect crystal.", "columns": ["x from the core's middle (Å)", "y", "the clean site's volume (% over the crystal's)", "nearest atoms", "binding (eV)"], "rows": [[-1.4, -1.9, -6.1, "4 N at 1.68–1.75 Å", 0.91], [0.1, -2.9, -6.7, "4 N at 1.74–1.76 Å", 0.79], [0.1, -4.7, -6.9, "4 N at 1.73–1.77 Å", 0.75], [3.0, -2.6, -5.3, "4 N at 1.71–1.77 Å", 0.65], [-1.1, -0.1, 12.8, "3 N at 1.74–1.87 Å", 0.14], [-13.5, 0.7, 0.1, "4 N at 1.77–1.79 Å", 0.03, "between the dislocations"], [0.1, 3.8, 14.3, "4 N at 1.80–1.87 Å", -0.91]]}, "structures_in_r²SCAN": {"about": "Of the main states. Atoms are given in Å from the guest, with z along the line, and at the core y normal to {1-100}. The crystal's nearest neighbours are 1.95 Å apart. A Löwdin charge depends on its basis, and suits only a comparison of the two places.", "clean_core": {"period_ang": 5.18, "in_5.18_ang_of_line": {"rings_of_3_4_5_or_7_atoms": {"4": 1, "5": 2, "7": 2}, "atoms_without_their_four_usual_neighbours": {"Ga bonded to 1 Ga and 3 N": 2, "N bonded to 3 Ga and 1 N": 2}}, "shortest_and_longest_bonds_ang": {"Ga–N": [1.87, 2.1], "Ga–Ga": [2.23, 2.23], "N–N": [1.57, 1.57]}, "least_and_greatest_bond_angle_deg": [81, 135]}, "at_the_core": {"ang_from_the_core's_middle": 2.4, "side": "the extra half-plane's (compressed)", "clean_site's_Voronoi_volume_percent_over_the_crystal's": -6.1, "clean_site's_neighbours": {"N": 4}, "electron's_potential_energy_at_the_clean_site_over_the_far_atoms'_eV": 0.17, "nearest_atoms": "4 N at 1.68–1.75 Å", "ang_off_its_site": 0.12, "host_atoms_that_moved_over_0.3_bonds": 1, "Lowdin_charge_e": 1.48, "moment_added_to_the_cell_muB": 0.0, "charge_correction_eV": 0.06, "atoms": ["Si 0.00 0.00 0.00", "N 0.02 1.57 -0.58", "N -1.43 -0.80 -0.61", "N 0.01 0.03 1.75", "N 1.35 -0.92 -0.63", "Ga 2.86 0.13 -0.01", "Ga -2.84 0.42 0.01", "Ga 0.13 1.71 -2.39", "Ga -1.52 -2.65 0.02", "Ga 0.36 1.91 2.39", "Ga -1.50 -0.79 2.57", "Ga -1.49 -0.80 -2.58", "Ga 1.49 -0.95 2.54", "Ga 1.47 -2.75 0.00", "Ga 1.47 -0.97 -2.59", "Ga -0.95 3.06 0.02", "N 0.06 0.07 -3.29", "N 2.77 1.84 -0.76", "N -2.85 0.42 1.95", "N 2.93 0.10 1.90"]}, "in_the_perfect_crystal": {"nearest_atoms": "4 N at 1.78–1.79 Å", "ang_off_its_site": 0.0, "host_atoms_that_moved_over_0.3_bonds": 0, "Lowdin_charge_e": 1.46, "moment_added_to_the_cell_muB": 0.0, "charge_correction_eV": 0.06, "atoms": ["Si 0.00 0.00 0.00", "N 1.45 -0.84 -0.59", "N 0.00 1.68 -0.59", "N -1.46 -0.84 -0.59", "N 0.00 0.00 1.79", "Ga 1.60 -0.92 2.57", "Ga 0.00 1.85 2.57", "Ga -1.60 -0.92 2.57", "Ga 1.57 -0.91 -2.60", "Ga 0.00 1.82 -2.60", "Ga -1.58 -0.91 -2.60", "Ga 3.17 0.02 0.01", "Ga 1.57 -2.76 0.01", "Ga 1.60 2.74 0.01", "Ga -1.57 -2.76 0.01", "Ga -1.60 2.74 0.01", "Ga -3.17 0.02 0.01", "N 0.00 0.00 -3.25"]}}, "run_times": ["r²SCAN relaxation of the host alone in the dipole's cell, with a search for lower electronic states, in our DFT code (680 atoms): 716 s on 32 vCPUs (AMD EPYC).", "a search of a defect's sites and shapes, with the learned potential PET-MAD, 2 runs (672 to 680 atoms): 153 to 207 s each on 16 vCPUs (AMD EPYC, Intel Xeon).", "r²SCAN relaxation of the defect in the dipole's cell, with a search for lower electronic states, in our DFT code, 19 runs (680 atoms): 696 to 2,559 s each on 32 vCPUs (AMD EPYC, Intel Xeon).", "relaxations with a learned potential, and not DFT, 7 runs (672 to 680 atoms): 5 to 15 s each on one shared H100.", "r²SCAN relaxation of the defect in the dipole's cell, with a search for lower electronic states, in our DFT code, 3 runs (680 atoms): 42 to 49 s each on one H100.", "r²SCAN relaxation of the host after the guest has left, in the dipole's cell, with a search for lower electronic states, in our DFT code, 3 runs (680 atoms): 1,727 to 1,968 s each on 32 vCPUs (AMD EPYC, Intel Xeon).", "HSE06 single point of the defect in the dipole's cell, with a search for lower electronic states, in our DFT code, 3 runs (680 atoms): 81 to 99 s each on one H200.", "HSE06 single point of the host alone in the dipole's cell, with a search for lower electronic states, in our DFT code (680 atoms): 82 s on one H200.", "r²SCAN relaxation of carriers that the clean core traps, in the dipole's cell, with a search for lower electronic states, in our DFT code, 8 runs (680 atoms): 849 to 7,930 s each on 32 vCPUs (AMD EPYC, Intel Xeon).", "HSE06 single point of carriers that the clean core traps, in the dipole's cell, with a search for lower electronic states, in our DFT code (680 atoms): 81 s on one H200.", "HSE06 single point of carriers that the clean core traps, in the dipole's cell, with a search for lower electronic states, in our DFT code, which lacked memory, which ended unfinished, 2 runs: 1,115 to 1,373 s each on 60 vCPUs (Intel Xeon).", "HSE06 single point of carriers that the clean core traps, in the dipole's cell, with a search for lower electronic states, in our DFT code (680 atoms): 106 s on one H100.", "HSE06 single point of carriers that the clean core traps, in the dipole's cell, with a search for lower electronic states, in our DFT code (680 atoms): 3,462 s on 32 vCPUs (Intel Xeon).", "dielectric-dependent r²SCAN hybrid single point of the defect in the dipole's cell, with a search for lower electronic states, in our DFT code (680 atoms): 124 s on one H200.", "dielectric-dependent r²SCAN hybrid single point of the host alone in the dipole's cell, with a search for lower electronic states, in our DFT code (680 atoms): 101 s on one H200.", "r²SCAN relaxation of the host alone in the perfect supercell, with a search for lower electronic states, in our DFT code (672 atoms): 531 s on 32 vCPUs (AMD EPYC).", "r²SCAN relaxation of the defect in the perfect supercell, with a search for lower electronic states, in our DFT code, 3 runs (672 atoms): 647 to 833 s each on 32 vCPUs (AMD EPYC).", "HSE06 single point of the defect in the perfect supercell, with a search for lower electronic states, in our DFT code (672 atoms): 81 s on one H100.", "HSE06 single point of the host alone in the perfect supercell, with a search for lower electronic states, in our DFT code (672 atoms): 81 s on one H100.", "dielectric-dependent r²SCAN hybrid single point of the defect in the perfect supercell, with a search for lower electronic states, in our DFT code (672 atoms): 98 s on one H200.", "dielectric-dependent r²SCAN hybrid single point of the host alone in the perfect supercell, with a search for lower electronic states, in our DFT code (672 atoms): 99 s on one H200."]}